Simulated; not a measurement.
{"formula": "La8Sn2Si", "space_group": "C2/m", "property": "orbital make-up of the electronic states", "method": {"name": "r²SCAN, with Löwdin's projections of the states", "program": "our DFT code", "known_error": "In our tests on 61 crystals, our DFT code and VASP agreed within 0.05 eV on a centre and 1 point on a share nine times in ten, but another choice of orbitals often changes a share by 10 to 60% of itself, and typically moves a centre by 0.1 eV, or by 0.3 for an early metal's d and 0.7 for a metal's p."}, "notes": ["Our DFT code projects the states on free atoms' orbitals, made orthogonal by Löwdin's method, and our own script averages over energy, so counts and shares are approximate.", "A shell's centre is the mean energy of the middle 80% of its filled states, over all its element's atoms, and its marks are the means around their 10% and 90% points. Its count includes its share of the bonds, so a formally empty shell has one too.", "Energies are from the Fermi level, and states are counted down to −12 eV, or −17 for La 5d, Sn 5s, Sn 5p and Si 3p. A shell may have gaps between its marks, so its centre is a mean and needn't be a level. Weight in a distant band can pull a mark far out, and the centre too.", "Densities of states are of both spins, and are converged to about 5%, except beside narrow peaks and in dips. Those at the Fermi level are averaged over about 0.1 eV, so beside a steep edge they take in its tail.", "The rest of the states lies in shells that aren't named, such as most elements' outer s, or in no orbital, as between the atoms. Most metals' empty p shells aren't projected on, so their neighbours' counts and shares take in part of that weight.", "The d shell of La is wide enough to take in part of the neighbours' states, so its weight in the filled states and at the Fermi level can be too high.", "The f shell of La is empty in the free atom, so its count is mixed in from other states, and its weight in the filled states and at the Fermi level depends much on the projection.", "These states are calculated without spin–orbit coupling, which would split Sn 5p."], "caution": "The crystal's structure or ground state is in some doubt; see the notes after the results.", "structure": {"cell": {"a": 19.74, "b": 5.37, "c": 7.028, "beta": 108.18}, "sites": [["La", "4i", 0.0846, 0, 0.4586], ["La", "4i", 0.1523, 0, 0.9946], ["La", "4i", 0.2789, 0, 0.6957], ["La", "4i", 0.4999, 0, 0.2289], ["Sn", "4i", 0.3313, 0, 0.2727], ["Si", "2a", 0, 0, 0]], "relaxed_in": "r²SCAN", "starting_structure": "a calculated one from the Alexandria database"}, "values": {"filled_shells": {"La 5d": {"electrons_per_atom": 2.3, "centre_eV": -1.39, "lower_mark_eV": -4.2, "upper_mark_eV": -0.2}, "La 4f": {"electrons_per_atom": 0.1, "centre_eV": -1.06, "lower_mark_eV": -2.9, "upper_mark_eV": -0.1}, "Sn 5s": {"electrons_per_atom": 1.3, "centre_eV": -7.2, "lower_mark_eV": -7.4, "upper_mark_eV": -6.9}, "Sn 5p": {"electrons_per_atom": 2.8, "centre_eV": -2.0, "lower_mark_eV": -2.7, "upper_mark_eV": -1.1}, "Si 3p": {"electrons_per_atom": 2.8, "centre_eV": -2.1, "lower_mark_eV": -2.8, "upper_mark_eV": -1.1}}, "states_at_the_fermi_level_per_eV_per_atom": 1.03, "mean_states_per_eV_per_atom_in_ranges_from_the_fermi_level": {"−1.5 to 0 eV": 0.79, "−0.3 to 0 eV": 0.92, "0 to 0.3 eV": 1.11, "0 to 1.5 eV": 1.58}, "shares_at_the_fermi_level_percent": {"La 5d": 76, "La 4f": 8, "Sn 5p": 3, "Si 3p": 2, "the rest": 10}, "states_at_the_fermi_level_per_eV_per_atom_of_its_element": {"La 5d": 1.09, "La 4f": 0.12, "Sn 5s": 0.023, "Sn 5p": 0.18, "Si 3p": 0.21}}, "ground_state": {"method": "r²SCAN", "program": "our DFT code", "energy_above_hull_meV_per_atom": 76, "magnetic_order": "ferromagnetic", "kind_of_order_is_decided_in_this_method": false}, "notes_on_the_results": {"notes": ["Within 1.5 eV of the Fermi level the density of states, per eV and atom and averaged over about 0.1 eV, is highest (3.13) at the upper end of that range. Within 1.5 eV of the Fermi level it is lowest (0.27) at −1.30 eV.", "The remaining notes are on the crystal's structure and ground state.", "The magnetic order is undecided, since the lowest states are too close to rank with confidence. DFT often gives a metal weak moments that the real one lacks, so this one's may not be real."]}, "run_times": {"this_property": ["Our DFT code, r²SCAN single point with density of states, 2 runs (11 atoms, 1,690-point k-mesh for the density of states, spin-polarised): 19 min (294 k-points) and 24 min (968 k-points) on 16 vCPUs (Intel Xeon)."]}}